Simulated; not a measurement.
{"material": "amorphous SiO₂/largely crystalline HfO₂ with an oxide layer of 75% Li and 25% Eu", "family": "dipole layers between amorphous silica and largely crystalline hafnia", "design": {"dopant": "Li", "codopant": "Eu", "share": 25}, "added_cations_1e14_per_cm2": {"Eu": 1.81, "Li": 5.44}, "method": "Learned potentials made this structure. NEP89 quenched the two films, and PET-MAD relaxed them, and then, with every mass set to 25 u, melted the middle of the stack at 5000 K, held it at 3200 K for 4.5 ps, cooled it to 1400 K in 9 ps and then to 100 K, and relaxed it. r²SCAN in VASP at 420 eV (PAW, Γ point, dipole correction) then relaxed it for up to 12 steps, towards 0.12 eV/Å. Atoms tagged 0 stayed where the potentials put them, and those tagged 2 moved as one body. A threshold shift is the vacuum step of a blank, which is the same stack with a layer of HfO₂, less this stack's. The learned potential is poor for open 4f shells, so it melted Y in place of Eu, and only the DFT relaxation tells the two apart. There Eu is trivalent, with its 4f electrons held in the core, so their levels are left out of the gap. Our DFT code has no PAW file of Eu, Gd or Yb with 4f in the core, so VASP calculated these cells. The undoped ones are our DFT code's.", "check_against_measurements": "This method missed its check: for six elements, differences between mean shifts were 0.32 V off, where 0.25 was allowed and predicting no change gives 0.44. That supports a large change's direction, and not its size. The other quantities are unchecked. No measured shift was compared for Eu. No measured shift was compared for Li.", "limits": "There is no silicon channel, gate metal or fixed charge, and the layer was put at the interface by hand. The potentials have no explicit long-range electrostatics. PET-MAD's energies favour large dipoles more than r²SCAN's do, so it probably exaggerates differences between layers. The slab's free faces can set its gap. The melt's height is fixed by an assumed volume for each oxide, which the added thickness mostly repeats.", "note": "This is one small glass. Its step scatters from glass to glass by 0.6 to 1.2 V, depending on the layer, so only the mean of many is a prediction. A state's shares are of its weight inside VASP's PAW spheres, and another division would give other shares.", "zero_of_the_shifts": "The blank only adds HfO₂ to HfO₂, which should shift nothing, yet its vacuum step lies 0.26 ± 0.05 V from that of the stack with no layer, for an unknown cause. So the zero of these shifts is unsure by about that much, and those from the blank were mostly more negative than the measured ones.", "threshold_shift_of_all_cells_V": {"mean": -0.708, "standard_error": 0.075, "cells": 128, "mean_from_the_stack_with_no_layer": -0.443}, "r2SCAN": {"vacuum_step_hafnia_less_silica_eV": -1.181, "slab_gap_eV": 4.373, "highest_filled_state_shares": {"O": 0.99, "Si": 0.01, "Hf": 0.0, "Li": 0.0, "Eu": 0.0}, "lowest_empty_state_shares": {"O": 0.27, "Si": 0.04, "Hf": 0.41, "Li": 0.04, "Eu": 0.24}, "threshold_shift_V": -0.464, "largest_force_left_eV_per_angstrom": 0.05, "dopants": {"Eu": {"effective_coordination_number": 4.95, "oxygen_bond_angstrom": 2.291, "share_of_its_oxygens_on_Si": 0.22, "share_of_its_oxygens_on_Hf": 1.0}, "Li": {"effective_coordination_number": 3.12, "oxygen_bond_angstrom": 2.015, "share_of_its_oxygens_on_Si": 0.5, "share_of_its_oxygens_on_Hf": 0.61}}, "Si_O_Si_bridges": 43, "oxygens_on_one_Si": 10, "O_O_bonds": 0}, "structure_from_the_learned_potentials": {"cell_angstrom": [10.5, 10.5, 28.0], "elements": "O Si Si O O Si Si O O Si O O Si O O O O O Si O O O O O O O O O Si O O Si O O O Si Si O O O Si O O O Si O O Si O O Si Si Si O Si O O O O Si O O Si Si Si O Si Si O O O O O O Hf O Hf Hf O O O O Hf Hf O Hf O O O O O O Hf Hf O O Hf Hf O O Hf O O Hf Hf O O O O Hf Hf O O Hf O O Hf O O O O O Hf O O Hf O Hf O Hf O O O O Hf O O O Hf O O O O Hf O Li Li Li Eu Li Eu O O Li O O O Li", "tags": "01110100000101101000111101010101000000001111011110100011100101011101100111221122212122111222121122112212222111121121112212121211122222121122112111111111111111", "positions_angstrom": [[0.079, 10.281, 7.712], [7.205, 1.298, 11.359], [7.587, 5.695, 10.782], [1.094, 3.867, 9.879], [1.404, 2.57, 7.508], [6.602, 3.177, 9.175], [5.028, 10.358, 7.076], [2.867, 2.865, 5.398], [10.083, 4.404, 7.732], [9.795, 4.608, 6.12], [2.537, 8.238, 8.48], [7.607, 2.239, 10.089], [1.362, 2.436, 5.887], [2.845, 7.092, 14.634], [4.14, 0.303, 10.88], [9.0, 10.304, 5.553], [8.381, 6.881, 9.957], [5.268, 10.115, 8.655], [1.043, 3.939, 8.308], [8.203, 4.44, 5.769], [8.508, 9.333, 9.37], [6.38, 6.402, 11.654], [2.082, 4.69, 12.168], [8.884, 8.461, 12.021], [4.459, 1.349, 6.773], [0.214, 8.496, 10.17], [0.972, 0.906, 5.496], [4.999, 8.263, 10.4], [0.024, 10.211, 6.074], [3.167, 2.474, 11.568], [4.045, 9.175, 6.543], [4.559, 1.9, 11.046], [6.815, 3.069, 7.552], [0.403, 8.743, 5.553], [2.076, 5.134, 7.913], [9.358, 0.05, 8.764], [3.682, 5.298, 8.135], [0.218, 3.483, 5.36], [10.279, 6.094, 5.67], [7.656, 1.917, 5.433], [5.091, 7.363, 11.758], [3.72, 6.472, 11.896], [8.674, 5.078, 11.765], [0.359, 2.549, 11.892], [0.621, 7.326, 6.293], [3.829, 5.2, 9.76], [5.866, 1.96, 12.074], [5.29, 9.824, 10.211], [6.667, 10.333, 10.907], [2.228, 7.192, 6.083], [2.726, 5.592, 10.902], [4.264, 2.882, 6.244], [7.805, 0.562, 6.298], [8.265, 0.832, 7.843], [10.155, 1.107, 11.595], [5.132, 2.572, 9.676], [6.888, 4.692, 9.679], [6.435, 10.212, 6.294], [4.238, 3.925, 7.501], [5.615, 5.526, 15.482], [4.31, 6.599, 7.381], [1.599, 6.528, 10.254], [3.308, 7.849, 7.091], [1.863, 3.071, 12.32], [1.167, 7.654, 9.163], [10.035, 0.88, 10.001], [7.058, 3.302, 5.981], [9.096, 8.255, 10.424], [5.05, 8.425, 12.958], [5.545, 3.432, 5.364], [0.199, 7.421, 7.878], [8.592, 1.087, 12.214], [10.004, 7.16, 19.024], [4.247, 7.309, 18.99], [4.217, 3.766, 21.115], [0.335, 3.769, 22.589], [3.377, 9.116, 18.295], [1.725, 1.034, 15.057], [5.632, 5.521, 20.632], [3.103, 5.516, 20.826], [2.777, 0.265, 22.637], [9.65, 5.552, 16.807], [6.88, 2.015, 22.215], [0.388, 5.292, 18.505], [8.354, 5.516, 20.827], [6.881, 9.014, 22.215], [2.908, 10.134, 14.289], [6.839, 3.806, 18.314], [10.439, 0.186, 15.142], [8.026, 7.264, 22.639], [5.586, 3.769, 22.587], [5.63, 2.019, 20.629], [3.162, 3.731, 17.366], [1.632, 9.014, 22.216], [7.892, 9.878, 14.875], [6.983, 7.077, 18.159], [1.631, 5.515, 22.217], [4.218, 7.266, 21.116], [9.139, 9.069, 17.115], [1.667, 3.578, 18.794], [1.631, 2.015, 22.215], [0.336, 0.269, 22.588], [1.951, 2.589, 13.86], [9.468, 3.766, 21.115], [9.468, 7.268, 21.115], [0.335, 7.27, 22.591], [0.381, 2.02, 20.631], [9.764, 2.107, 17.055], [9.702, 0.338, 19.027], [9.436, 9.465, 13.758], [5.694, 5.695, 18.57], [3.104, 9.015, 20.827], [2.006, 2.047, 16.746], [8.377, 3.784, 17.042], [8.027, 0.265, 22.638], [9.563, 3.859, 18.915], [8.451, 0.563, 16.498], [1.827, 5.276, 16.965], [2.776, 7.263, 22.64], [3.103, 2.018, 20.826], [9.766, 7.644, 14.526], [8.353, 9.016, 20.827], [4.175, 8.491, 14.767], [2.777, 3.765, 22.64], [4.67, 5.312, 16.854], [9.467, 0.267, 21.114], [7.018, 0.516, 17.904], [5.666, 1.91, 18.394], [4.266, 9.221, 16.615], [4.216, 0.267, 21.114], [5.585, 0.27, 22.588], [0.382, 5.52, 20.632], [8.353, 2.017, 20.825], [5.585, 7.269, 22.59], [0.085, 9.042, 18.494], [0.382, 9.019, 20.631], [4.38, 0.307, 18.992], [0.434, 10.493, 12.467], [6.882, 5.515, 22.216], [5.632, 9.019, 20.632], [1.631, 8.142, 17.456], [4.348, 3.794, 19.008], [8.027, 3.765, 22.639], [0.675, 1.792, 18.489], [4.673, 2.427, 16.776], [3.5, 5.493, 13.602], [6.806, 9.089, 18.993], [5.792, 2.848, 15.152], [8.002, 7.325, 16.279], [10.075, 4.142, 10.918], [1.064, 6.901, 15.767], [5.795, 7.153, 15.282], [4.963, 4.604, 14.378], [9.052, 6.596, 12.877], [7.564, 2.321, 15.886], [1.678, 10.461, 18.45], [7.178, 5.146, 15.898], [2.467, 10.127, 12.373]]}, "structure_after_r2SCAN": {"cell_angstrom": [10.5, 10.5, 28.0], "elements": "O Si Si O O Si Si O O Si O O Si O O O O O Si O O O O O O O O O Si O O Si O O O Si Si O O O Si O O O Si O O Si O O Si Si Si O Si O O O O Si O O Si Si Si O Si Si O O O O O O Hf O Hf Hf O O O O Hf Hf O Hf O O O O O O Hf Hf O O Hf Hf O O Hf O O Hf Hf O O O O Hf Hf O O Hf O O Hf O O O O O Hf O O Hf O Hf O Hf O O O O Hf O O O Hf O O O O Hf O Li Li Li Eu Li Eu O O Li O O O Li", "tags": "01110100000101101000111101010101000000001111011110100011100101011101100111221122212122111222121122112212222111121121112212121211122222121122112111111111111111", "positions_angstrom": [[0.079, 10.281, 7.712], [7.222, 1.332, 11.355], [7.597, 5.686, 10.775], [1.082, 3.838, 9.874], [1.404, 2.57, 7.508], [6.611, 3.191, 9.171], [5.028, 10.358, 7.076], [2.867, 2.865, 5.398], [10.083, 4.404, 7.732], [9.795, 4.608, 6.12], [2.537, 8.238, 8.48], [7.636, 2.289, 10.099], [1.362, 2.436, 5.887], [2.886, 7.099, 14.522], [4.172, 0.284, 10.902], [9.0, 10.304, 5.553], [8.417, 6.86, 9.961], [5.268, 10.115, 8.655], [1.043, 3.939, 8.308], [8.203, 4.44, 5.769], [8.518, 9.303, 9.319], [6.413, 6.409, 11.66], [2.142, 4.701, 12.133], [8.857, 8.508, 11.981], [4.459, 1.349, 6.773], [0.223, 8.499, 10.172], [0.972, 0.906, 5.496], [5.077, 8.262, 10.372], [0.024, 10.211, 6.074], [3.161, 2.457, 11.51], [4.045, 9.175, 6.543], [4.57, 1.892, 11.033], [6.815, 3.069, 7.552], [0.403, 8.743, 5.553], [2.076, 5.134, 7.913], [9.358, 0.05, 8.764], [3.682, 5.298, 8.135], [0.218, 3.483, 5.36], [10.279, 6.094, 5.67], [7.656, 1.917, 5.433], [5.146, 7.397, 11.748], [3.758, 6.531, 11.874], [8.673, 5.044, 11.757], [0.347, 2.571, 11.87], [0.621, 7.326, 6.293], [3.848, 5.206, 9.755], [5.871, 1.968, 12.068], [5.33, 9.83, 10.206], [6.712, 10.374, 10.863], [2.228, 7.192, 6.083], [2.773, 5.641, 10.9], [4.264, 2.882, 6.244], [7.805, 0.562, 6.298], [8.265, 0.832, 7.843], [10.158, 1.12, 11.596], [5.151, 2.562, 9.665], [6.877, 4.714, 9.656], [6.435, 10.212, 6.294], [4.238, 3.925, 7.501], [5.553, 5.445, 15.384], [4.31, 6.599, 7.381], [1.616, 6.53, 10.245], [3.308, 7.849, 7.091], [1.868, 3.085, 12.254], [1.167, 7.656, 9.162], [10.017, 0.871, 10.008], [7.058, 3.302, 5.981], [9.101, 8.255, 10.404], [5.121, 8.49, 12.919], [5.545, 3.432, 5.364], [0.199, 7.421, 7.878], [8.6, 1.112, 12.223], [9.985, 7.106, 18.885], [4.192, 7.245, 18.876], [4.173, 3.714, 20.982], [0.291, 3.716, 22.456], [3.363, 9.068, 18.205], [1.705, 1.011, 14.951], [5.588, 5.468, 20.499], [3.059, 5.463, 20.694], [2.733, 0.212, 22.504], [9.583, 5.462, 16.693], [6.836, 1.962, 22.082], [0.322, 5.228, 18.38], [8.31, 5.464, 20.694], [6.837, 8.962, 22.082], [2.92, 10.125, 14.237], [6.773, 3.745, 18.237], [10.442, 0.144, 15.098], [7.982, 7.212, 22.506], [5.542, 3.716, 22.454], [5.586, 1.966, 20.496], [3.102, 3.674, 17.264], [1.588, 8.961, 22.084], [7.87, 9.868, 14.841], [6.907, 7.015, 18.088], [1.587, 5.462, 22.084], [4.174, 7.214, 20.983], [9.141, 9.021, 17.028], [1.6, 3.523, 18.671], [1.587, 1.963, 22.082], [0.292, 0.216, 22.455], [1.952, 2.595, 13.796], [9.424, 3.713, 20.982], [9.424, 7.215, 20.982], [0.291, 7.218, 22.458], [0.337, 1.967, 20.498], [9.718, 2.077, 16.975], [9.667, 0.29, 18.889], [9.407, 9.48, 13.729], [5.626, 5.624, 18.456], [3.06, 8.962, 20.694], [1.956, 1.993, 16.638], [8.311, 3.722, 16.972], [7.983, 0.212, 22.505], [9.495, 3.82, 18.815], [8.425, 0.518, 16.494], [1.773, 5.211, 16.86], [2.732, 7.21, 22.506], [3.059, 1.965, 20.693], [9.734, 7.642, 14.414], [8.309, 8.964, 20.694], [4.2, 8.49, 14.701], [2.733, 3.712, 22.508], [4.591, 5.248, 16.743], [9.423, 0.214, 20.981], [6.972, 0.442, 17.864], [5.62, 1.855, 18.286], [4.304, 9.152, 16.554], [4.172, 0.214, 20.981], [5.541, 0.218, 22.455], [0.338, 5.468, 20.5], [8.309, 1.964, 20.692], [5.541, 7.217, 22.457], [0.076, 8.995, 18.396], [0.338, 8.967, 20.498], [4.334, 0.268, 18.876], [0.452, 10.515, 12.461], [6.838, 5.462, 22.084], [5.588, 8.966, 20.499], [1.641, 8.121, 17.382], [4.28, 3.745, 18.892], [7.983, 3.712, 22.506], [0.648, 1.733, 18.381], [4.611, 2.369, 16.685], [3.499, 5.486, 13.541], [6.78, 8.998, 18.899], [5.738, 2.748, 15.086], [7.967, 7.261, 16.177], [10.03, 4.101, 10.861], [1.064, 6.894, 15.652], [5.746, 7.07, 15.166], [4.922, 4.519, 14.268], [9.068, 6.605, 12.837], [7.486, 2.236, 15.872], [1.652, 10.424, 18.353], [7.093, 5.051, 15.843], [2.511, 10.149, 12.295]]}, "run_times": ["melt and quench of 2 cells with the learned potential PET-MAD, 64 runs (158 atoms): 2,385 to 8,023 s each on 4 vCPUs (AMD EPYC, Intel Xeon).", "r²SCAN relaxation in VASP, 128 runs (158 atoms): 841 to 3,343 s each on 16 vCPUs (AMD EPYC, Intel Xeon).", "HSE06 single point in VASP, 4 runs (158 atoms): 1,158 to 1,667 s each on 16 vCPUs (AMD EPYC, Intel Xeon)."]}